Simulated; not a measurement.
{"formula": "YZr4O9", "space_group": "P1", "property": "surface energy and band edges", "of": {"face": "(1 0 -1)", "terminations": ["2 O, with 2 O at 0.25 Å and Zr at 0.76 Å beneath it as cut", "4 O, with Zr at 0.55 Å beneath it as cut"]}, "method": {"name": "r²SCAN on a slab, with HSE06 for the band edges that are marked so", "program": "dft", "known_error": "Magnets with a gap are untested, and on ten faces of other crystals ionisation energies were on average 0.8 eV too low in r²SCAN and 0.4 eV off in HSE06, and up to 1.7 and 1.1 too low."}, "notes": ["The slab was started in the crystal's magnetic order, and no other was tried at the face.", "The band edges are the crystal's own, and leave out the face's states in the gap, which either side may hold.", "The cut breaks 10.9 Zr–O (2.04 to 2.53 Å) and 3.6 Y–O (2.23 to 2.25 Å) bonds per nm², for the two new faces together.", "The slab's two sides differ, so its energy and stress are their means, and any pair of numbers is in the order of the terminations.", "The slab's atoms weren't shaken in DFT, so any distortion that orders the orbitals at the face may have been missed. In our tests with a U on six faces whose ions have a choice of orbitals, shaking lowered two surface energies, by 12 and 23%.", "The slab is bare and stoichiometric. A learned potential (PET-OMat) chose its cut and starting positions, from which r²SCAN relaxed it, with its middle held. A reconstruction may have been missed.", "The remaining notes are on the crystal's structure and ground state.", "r²SCAN can choose the wrong magnetic order, or give one to a crystal that really has none."], "caution": "Some of these results are doubtful; see the notes after them.", "structure": {"cell": {"a": 5.193, "b": 6.144, "c": 6.252, "alpha": 80.55, "beta": 69.04, "gamma": 67.4}, "sites": [["Y", "1a", 0, 0, 0], ["Zr", "1a", 0.2536, 0.4237, 0.2126], ["Zr", "1a", 0.3607, 0.8475, 0.4292], ["Zr", "1a", 0.6423, 0.2449, 0.5503], ["Zr", "1a", 0.7587, 0.6566, 0.7957], ["O", "1a", 0.0544, 0.1662, 0.2788], ["O", "1a", 0.2235, 0.4902, 0.548], ["O", "1a", 0.3895, 0.7348, 0.1248], ["O", "1a", 0.4248, 0.9717, 0.7242], ["O", "1a", 0.5731, 0.0855, 0.2925], ["O", "1a", 0.6477, 0.3435, 0.8847], ["O", "1a", 0.7289, 0.5792, 0.4826], ["O", "1a", 0.9488, 0.935, 0.6652], ["O", "1a", 0.9968, 0.6279, 0.0086]], "relaxed_in": "r²SCAN", "starting_structure": "a calculated one from the Materials Project", "slab": {"atoms": 84, "thickness_A": 18.8, "surface_cell": {"a": 6.14, "b": 9.45, "gamma": 71.3}}}, "values": {"mean_surface_energy_J_per_m2": 0.83, "ionisation_energy_eV": [3.18, 2.95], "electron_affinity_eV": [2.8, 2.58], "ionisation_energy_hse06_eV": [3.62, 2.95], "electron_affinity_hse06_eV": [2.66, 1.99], "filled_surface_states_above_valence_top_eV": 0.17, "mean_tensile_surface_stress_averaged_over_directions_N_per_m": 2.2, "outer_atoms_move_out_from_slab_middle_A": [{"O": {"least": -0.26, "greatest": 0.05}}, {"O": {"least": -0.24, "greatest": 0.02}}]}, "ground_state": {"method": "r²SCAN", "program": "dft", "energy_above_hull_meV_per_atom": 83, "magnetic_order": "ferromagnetic", "kind_of_order_is_decided_in_this_method": false}, "notes_on_the_results": {"notes": ["HSE06 was run on a mesh that is coarse for a slab with no gap, so its band edges are less sure.", "Another cut of this face gives 0.86 J/m², as the mean of its two sides.", "The remaining notes are on the crystal's structure and ground state.", "The magnetic order is undecided, since the lowest states are too close to rank with confidence.", "The gap depends on the order: in r²SCAN and on the same k-points, another state, with opposed spins and no net moment, has a gap that is 0.12 eV wider.", "In r²SCAN, a gap as narrow as this crystal's is often half the real one, or less."]}, "run_times": {"this_property": ["The learned potential PET-OMat, first guess at the structure, which DFT may not use (14 atoms): 11 s on 4 vCPUs (AMD EPYC).", "The learned potential PET-OMat, screening and relaxations of candidate slabs, 3 runs (at most 96 atoms): from 75 s (1 face) to 5.7 min (20 faces) on 16 vCPUs (Intel Xeon), summing to 9.3 min.", "r²SCAN single point, 6 runs (spin-polarised): from 4 s (28 atoms, 90 k-points) to 12 s (28 atoms, 648 k-points) on one H100 GPU, summing to 48 s.", "r²SCAN single point (14 atoms, 165 k-points, spin-polarised): 28 s on 4 vCPUs (AMD EPYC 9R45).", "r²SCAN single point, 3 runs (84 atoms, 54 k-points, spin-polarised, cell with vacuum): 6.9 to 8.9 min each on 32 vCPUs (AMD EPYC), summing to 23 min.", "r²SCAN single point, 3 runs (84 atoms, 15 k-points, spin-polarised, cell with vacuum): 3.6 to 9.3 min each on 16 vCPUs (AMD EPYC), summing to 18 min.", "r²SCAN relaxation in a fixed cell, 4 runs (spin-polarised, cell with vacuum): from 3.1 min (56 atoms, 12 k-points, 8 steps) to 5.9 min (84 atoms, 12 k-points, 8 steps) on 16 vCPUs, summing to 17 min.", "r²SCAN relaxation in a fixed cell, 6 runs (spin-polarised, cell with vacuum): from 76 s (28 atoms, 20 k-points, 7 steps) to 8.9 min (126 atoms, 8 k-points, 8 steps) on 16 vCPUs (AMD EPYC), summing to 29 min.", "r²SCAN single point, 16 runs (spin-polarised): from 14 s (14 atoms, 190 k-points) to 8.6 min (84 atoms, 54 k-points, cell with vacuum) on 16 vCPUs (AMD EPYC), summing to 43 min.", "r²SCAN single point (126 atoms, 36 k-points, spin-polarised, cell with vacuum): 11 min on 32 vCPUs (AMD EPYC).", "r²SCAN single point with band energies, 3 runs (bands at 17 k-points, spin-polarised, cell with vacuum): from 4.1 min (84 atoms, 15 k-points) to 8.4 min (126 atoms, 10 k-points) on 16 vCPUs (AMD EPYC), summing to 21 min.", "HSE06 single point with band energies (14 atoms, 48 k-points, bands at 6 k-points, spin-polarised): 42 s on 16 vCPUs (AMD EPYC).", "r²SCAN single point with band energies, 2 runs (14 atoms, bands at 1 k-point, spin-polarised): 30 s (48 k-points) and 57 s (126 k-points) on 4 vCPUs (Intel Xeon Platinum 8488C).", "HSE06 single point, 4 runs (spin-polarised, cell with vacuum): from 3.3 min (56 atoms, 6 k-points) to 12 min (84 atoms, 6 k-points) on 16 vCPUs (AMD EPYC), summing to 28 min.", "Together these used 62 vCPU-hours and 48 s of an H100.", "These runs were for 5 cuts of its faces together."]}}